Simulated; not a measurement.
{"series": "dissociative adsorption, as the strain changes (reaction: SiH₃CH₃(g) → SiH₂CH₃* + H*; crystal: Si₀.₅Ge₀.₅; face: (001)-2×1; cover of the other sites: none; at the two atoms of one dimer (bare Si and bare Si))", "what_changes": "the strain", "about": "These values are gathered from the members' own records, and the series may have further members that aren't given here. A pair of members is compared in the methods that have both. The methods disagree on it if two put it in opposite orders, each by more than any stated margin, and it's otherwise too close to tell if one is within that margin. Signs are counted likewise. A percentage is null where the mean size is within the margin. Agreement between methods doesn't show that they're right.", "quantities": [{"quantity": "the barrier from the lowest earlier minimum on the surface to the saddle, in eV", "methods_and_checks": ["Plane-wave PAW DFT on slabs in the DFT code, with no zero-point terms. A learned potential proposed the structures, r²SCAN+rVV10 converged them, and any other method is a single point on those. This sort of step missed our check against measurements. Against 3 measured activation energies of hydrides' and HCl's sticking on Si(001) and Ge(001), with zero-point terms added and the lowest of our mechanisms for each, r²SCAN+rVV10 was off by 0.33 eV on average (98% of their mean size), and too low in each. On the same structures the error was 0.26 eV (77%) in HSE06-D3(BJ), 0.21 eV (62%) in rev-vdW-DF2, 0.19 eV (57%) in RPBE. An apparent activation energy of sticking is only a rough measure of the saddle's energy from the gas. RPBE has no dispersion term, so can put a state that dispersion binds, as it does a large adsorbed molecule, far too high. The methods' agreement is therefore also counted without it."], "members": [{"member": "that of growth on Si", "r²SCAN+rVV10": 0.3, "HSE06-D3(BJ)": 0.34, "rev-vdW-DF2": 0.38, "RPBE": 0.38}, {"member": "none", "r²SCAN+rVV10": 0.25, "HSE06-D3(BJ)": 0.28, "rev-vdW-DF2": 0.33, "RPBE": 0.33}], "agreement": {"margin": 0.03, "all methods but RPBE": {"on_each_member's_sign": {"agree": 2, "disagree": 0}, "on_each_pair's_order": {"agree": 1, "disagree": 0}}, "all methods": {"on_each_member's_sign": {"agree": 2, "disagree": 0}, "on_each_pair's_order": {"agree": 1, "disagree": 0}}, "HSE06-D3(BJ) against r²SCAN+rVV10": {"on_each_member's_sign": {"agree": 2, "disagree": 0}, "on_each_pair's_order": {"agree": 1, "disagree": 0}, "mean_difference": 0.035, "mean_absolute_difference_as_percent_of_the_mean_size": 12.7, "mean_absolute_difference_in_changes_between_members_as_percent_of_their_mean_size": 20.0}, "rev-vdW-DF2 against r²SCAN+rVV10": {"on_each_member's_sign": {"agree": 2, "disagree": 0}, "on_each_pair's_order": {"agree": 1, "disagree": 0}, "mean_difference": 0.08, "mean_absolute_difference_as_percent_of_the_mean_size": 29.1, "mean_absolute_difference_in_changes_between_members_as_percent_of_their_mean_size": 0.0}, "RPBE against r²SCAN+rVV10": {"on_each_member's_sign": {"agree": 2, "disagree": 0}, "on_each_pair's_order": {"agree": 1, "disagree": 0}, "mean_difference": 0.08, "mean_absolute_difference_as_percent_of_the_mean_size": 29.1, "mean_absolute_difference_in_changes_between_members_as_percent_of_their_mean_size": 0.0}}}, {"quantity": "the largest rise on the whole way from the reactants to the products, any desorption included, in eV", "methods_and_checks": ["Plane-wave PAW DFT on slabs in the DFT code, with no zero-point terms. A learned potential proposed the structures, r²SCAN+rVV10 converged them, and any other method is a single point on those. This sort of step missed our check against measurements. Against 3 measured activation energies of hydrides' and HCl's sticking on Si(001) and Ge(001), with zero-point terms added and the lowest of our mechanisms for each, r²SCAN+rVV10 was off by 0.33 eV on average (98% of their mean size), and too low in each. On the same structures the error was 0.26 eV (77%) in HSE06-D3(BJ), 0.21 eV (62%) in rev-vdW-DF2, 0.19 eV (57%) in RPBE. An apparent activation energy of sticking is only a rough measure of the saddle's energy from the gas. RPBE has no dispersion term, so can put a state that dispersion binds, as it does a large adsorbed molecule, far too high. The methods' agreement is therefore also counted without it."], "members": [{"member": "that of growth on Si", "r²SCAN+rVV10": 0.3, "HSE06-D3(BJ)": 0.34, "rev-vdW-DF2": 0.38, "RPBE": 0.42}, {"member": "none", "r²SCAN+rVV10": 0.25, "HSE06-D3(BJ)": 0.28, "rev-vdW-DF2": 0.33, "RPBE": 0.36}], "agreement": {"margin": 0.03, "all methods but RPBE": {"on_each_member's_sign": {"agree": 2, "disagree": 0}, "on_each_pair's_order": {"agree": 1, "disagree": 0}}, "all methods": {"on_each_member's_sign": {"agree": 2, "disagree": 0}, "on_each_pair's_order": {"agree": 1, "disagree": 0}}, "HSE06-D3(BJ) against r²SCAN+rVV10": {"on_each_member's_sign": {"agree": 2, "disagree": 0}, "on_each_pair's_order": {"agree": 1, "disagree": 0}, "mean_difference": 0.035, "mean_absolute_difference_as_percent_of_the_mean_size": 12.7, "mean_absolute_difference_in_changes_between_members_as_percent_of_their_mean_size": 20.0}, "rev-vdW-DF2 against r²SCAN+rVV10": {"on_each_member's_sign": {"agree": 2, "disagree": 0}, "on_each_pair's_order": {"agree": 1, "disagree": 0}, "mean_difference": 0.08, "mean_absolute_difference_as_percent_of_the_mean_size": 29.1, "mean_absolute_difference_in_changes_between_members_as_percent_of_their_mean_size": 0.0}, "RPBE against r²SCAN+rVV10": {"on_each_member's_sign": {"agree": 2, "disagree": 0}, "on_each_pair's_order": {"agree": 1, "disagree": 0}, "mean_difference": 0.115, "mean_absolute_difference_as_percent_of_the_mean_size": 41.8, "mean_absolute_difference_in_changes_between_members_as_percent_of_their_mean_size": 20.0}}}, {"quantity": "the saddle's energy from the gas, in eV", "methods_and_checks": ["Plane-wave PAW DFT on slabs in the DFT code, with no zero-point terms. A learned potential proposed the structures, r²SCAN+rVV10 converged them, and any other method is a single point on those. This sort of step missed our check against measurements. Against 3 measured activation energies of hydrides' and HCl's sticking on Si(001) and Ge(001), with zero-point terms added and the lowest of our mechanisms for each, r²SCAN+rVV10 was off by 0.33 eV on average (98% of their mean size), and too low in each. On the same structures the error was 0.26 eV (77%) in HSE06-D3(BJ), 0.21 eV (62%) in rev-vdW-DF2, 0.19 eV (57%) in RPBE. An apparent activation energy of sticking is only a rough measure of the saddle's energy from the gas. RPBE has no dispersion term, so can put a state that dispersion binds, as it does a large adsorbed molecule, far too high. The methods' agreement is therefore also counted without it."], "members": [{"member": "that of growth on Si", "r²SCAN+rVV10": -0.22, "HSE06-D3(BJ)": -0.28, "rev-vdW-DF2": -0.05, "RPBE": 0.42}, {"member": "none", "r²SCAN+rVV10": -0.26, "HSE06-D3(BJ)": -0.33, "rev-vdW-DF2": -0.09, "RPBE": 0.36}], "agreement": {"margin": 0.03, "all methods but RPBE": {"on_each_member's_sign": {"agree": 2, "disagree": 0}, "on_each_pair's_order": {"agree": 1, "disagree": 0}}, "all methods": {"on_each_member's_sign": {"agree": 0, "disagree": 2}, "on_each_pair's_order": {"agree": 1, "disagree": 0}}, "HSE06-D3(BJ) against r²SCAN+rVV10": {"on_each_member's_sign": {"agree": 2, "disagree": 0}, "on_each_pair's_order": {"agree": 1, "disagree": 0}, "mean_difference": -0.065, "mean_absolute_difference_as_percent_of_the_mean_size": 27.1, "mean_absolute_difference_in_changes_between_members_as_percent_of_their_mean_size": 25.0}, "rev-vdW-DF2 against r²SCAN+rVV10": {"on_each_member's_sign": {"agree": 2, "disagree": 0}, "on_each_pair's_order": {"agree": 1, "disagree": 0}, "mean_difference": 0.17, "mean_absolute_difference_as_percent_of_the_mean_size": 70.8, "mean_absolute_difference_in_changes_between_members_as_percent_of_their_mean_size": 0.0}, "RPBE against r²SCAN+rVV10": {"on_each_member's_sign": {"agree": 0, "disagree": 2}, "on_each_pair's_order": {"agree": 1, "disagree": 0}, "mean_difference": 0.63, "mean_absolute_difference_as_percent_of_the_mean_size": 262.5, "mean_absolute_difference_in_changes_between_members_as_percent_of_their_mean_size": 50.0}}}, {"quantity": "the adsorption energy, in eV", "methods_and_checks": ["Plane-wave PAW DFT on slabs in the DFT code, with no zero-point terms. A learned potential proposed the structures, r²SCAN+rVV10 converged them, and any other method is a single point on those. This sort of step missed our check against measurements. Against 3 measured activation energies of hydrides' and HCl's sticking on Si(001) and Ge(001), with zero-point terms added and the lowest of our mechanisms for each, r²SCAN+rVV10 was off by 0.33 eV on average (98% of their mean size), and too low in each. On the same structures the error was 0.26 eV (77%) in HSE06-D3(BJ), 0.21 eV (62%) in rev-vdW-DF2, 0.19 eV (57%) in RPBE. An apparent activation energy of sticking is only a rough measure of the saddle's energy from the gas. RPBE has no dispersion term, so can put a state that dispersion binds, as it does a large adsorbed molecule, far too high. The methods' agreement is therefore also counted without it."], "members": [{"member": "that of growth on Si", "r²SCAN+rVV10": -0.52, "HSE06-D3(BJ)": -0.62, "rev-vdW-DF2": -0.43, "RPBE": 0.03}, {"member": "none", "r²SCAN+rVV10": -0.51, "HSE06-D3(BJ)": -0.61, "rev-vdW-DF2": -0.42, "RPBE": 0.03}], "agreement": {"margin": 0.03, "all methods but RPBE": {"on_each_member's_sign": {"agree": 2, "disagree": 0}, "on_each_pair's_order": {"agree": 0, "disagree": 0, "too_close_to_tell": 1}}, "all methods": {"on_each_member's_sign": {"agree": 0, "disagree": 0, "too_close_to_tell": 2}, "on_each_pair's_order": {"agree": 0, "disagree": 0, "too_close_to_tell": 1}}, "HSE06-D3(BJ) against r²SCAN+rVV10": {"on_each_member's_sign": {"agree": 2, "disagree": 0}, "on_each_pair's_order": {"agree": 0, "disagree": 0, "too_close_to_tell": 1}, "mean_difference": -0.1, "mean_absolute_difference_as_percent_of_the_mean_size": 19.4, "mean_absolute_difference_in_changes_between_members_as_percent_of_their_mean_size": null}, "rev-vdW-DF2 against r²SCAN+rVV10": {"on_each_member's_sign": {"agree": 2, "disagree": 0}, "on_each_pair's_order": {"agree": 0, "disagree": 0, "too_close_to_tell": 1}, "mean_difference": 0.09, "mean_absolute_difference_as_percent_of_the_mean_size": 17.5, "mean_absolute_difference_in_changes_between_members_as_percent_of_their_mean_size": null}, "RPBE against r²SCAN+rVV10": {"on_each_member's_sign": {"agree": 0, "disagree": 0, "too_close_to_tell": 2}, "on_each_pair's_order": {"agree": 0, "disagree": 0, "too_close_to_tell": 1}, "mean_difference": 0.545, "mean_absolute_difference_as_percent_of_the_mean_size": 105.8, "mean_absolute_difference_in_changes_between_members_as_percent_of_their_mean_size": null}}}, {"quantity": "the reaction energy, in eV", "methods_and_checks": ["Plane-wave PAW DFT on slabs in the DFT code, with no zero-point terms. A learned potential proposed the structures, r²SCAN+rVV10 converged them, and any other method is a single point on those. This sort of step missed our check against measurements. Against 3 measured activation energies of hydrides' and HCl's sticking on Si(001) and Ge(001), with zero-point terms added and the lowest of our mechanisms for each, r²SCAN+rVV10 was off by 0.33 eV on average (98% of their mean size), and too low in each. On the same structures the error was 0.26 eV (77%) in HSE06-D3(BJ), 0.21 eV (62%) in rev-vdW-DF2, 0.19 eV (57%) in RPBE. An apparent activation energy of sticking is only a rough measure of the saddle's energy from the gas. RPBE has no dispersion term, so can put a state that dispersion binds, as it does a large adsorbed molecule, far too high. The methods' agreement is therefore also counted without it."], "members": [{"member": "that of growth on Si", "r²SCAN+rVV10": -2.3, "HSE06-D3(BJ)": -2.37, "rev-vdW-DF2": -2.01, "RPBE": -1.48}, {"member": "none", "r²SCAN+rVV10": -2.27, "HSE06-D3(BJ)": -2.33, "rev-vdW-DF2": -1.98, "RPBE": -1.55}], "agreement": {"margin": 0.03, "all methods but RPBE": {"on_each_member's_sign": {"agree": 2, "disagree": 0}, "on_each_pair's_order": {"agree": 0, "disagree": 0, "too_close_to_tell": 1}}, "all methods": {"on_each_member's_sign": {"agree": 2, "disagree": 0}, "on_each_pair's_order": {"agree": 0, "disagree": 1}}, "HSE06-D3(BJ) against r²SCAN+rVV10": {"on_each_member's_sign": {"agree": 2, "disagree": 0}, "on_each_pair's_order": {"agree": 0, "disagree": 0, "too_close_to_tell": 1}, "mean_difference": -0.065, "mean_absolute_difference_as_percent_of_the_mean_size": 2.8, "mean_absolute_difference_in_changes_between_members_as_percent_of_their_mean_size": null}, "rev-vdW-DF2 against r²SCAN+rVV10": {"on_each_member's_sign": {"agree": 2, "disagree": 0}, "on_each_pair's_order": {"agree": 0, "disagree": 0, "too_close_to_tell": 1}, "mean_difference": 0.29, "mean_absolute_difference_as_percent_of_the_mean_size": 12.7, "mean_absolute_difference_in_changes_between_members_as_percent_of_their_mean_size": null}, "RPBE against r²SCAN+rVV10": {"on_each_member's_sign": {"agree": 2, "disagree": 0}, "on_each_pair's_order": {"agree": 0, "disagree": 0, "too_close_to_tell": 1}, "mean_difference": 0.77, "mean_absolute_difference_as_percent_of_the_mean_size": 33.7, "mean_absolute_difference_in_changes_between_members_as_percent_of_their_mean_size": null}}}]}